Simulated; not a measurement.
{"formula": "Au3NbTe4", "space_group": "P-43m", "property": "point defect", "of": {"defect": "W on Nb's site"}, "method": {"name": "HSE06 supercell at one k-point, with the atoms held where r²SCAN+rVV10 left them after a search in PBEsol, and corrected for its size", "program": "VASP 6.6.1, with our DFT code for the band gap and the permittivities, and pydefect 0.10.1 for the correction"}, "notes": ["Charges from +1 to −1 were calculated, in a supercell of 48 atoms whose images lie 10.8 Å apart. There, at one mean-value k-point, away from Γ, VASP relaxed twelve defect structures with PBEsol, and then, with r²SCAN+rVV10, the best at each charge that the defect held. A relaxation stops, often at its first step in the second functional, once it is predicted to gain under 4 meV more in the first or 8 meV in the second, and that gain is counted. One that runs out of steps may have up to 50 meV left. The size correction (after Kumagai and Oba) uses a static permittivity of 11.1.", "Where W has a partly filled d or f shell, its levels are less sure, since its structures and spins come from semilocal functionals, and a hybrid too can misplace such a shell.", "Each charge's spin was chosen at a k-point that splits degenerate levels, and in PBEsol unless another came close there, so a higher one may be the true one. Only the nearest neighbours are listed, so longer bonds may be left out.", "Spin–orbit coupling is left out, though it is strong in the 5d shell of W, so any level or spin that involves that shell is less sure.", "The remaining notes are on the crystal's structure and ground state.", "Without spin–orbit coupling, a narrow gap in r²SCAN+rVV10 of a compound of Sb, Te, Hg or Tl can be too wide as well as too narrow."], "caution": "Some of these results are doubtful; see the notes after them.", "structure": {"cell": {"a": 6.209}, "sites": [["Au", "3c", 0, 0.5, 0.5], ["Nb", "1b", 0.5, 0.5, 0.5], ["Te", "4e", 0.2462, 0.2462, 0.2462]], "relaxed_in": "r²SCAN+rVV10", "starting_structure": "a calculated one from the Alexandria database"}, "values": {"host_band_gap_eV": 1.57, "stable_charges": [1, 0, -1], "transition_levels": [{"charges": "+1/0", "above_valence_band_eV": 0.93, "below_conduction_band_eV": 0.65}, {"charges": "0/-1", "above_valence_band_eV": 1.42, "below_conduction_band_eV": 0.16}]}, "ground_state": {"method": "r²SCAN+rVV10", "program": "our DFT code", "energy_above_hull_meV_per_atom": 1, "magnetic_order": "none"}, "notes_on_the_results": {"notes": ["VASP then ran HSE06 on four of the defect's structures and on the perfect cell, with the atoms held. Those are the states that were stable in r²SCAN or might become so, with any other spin that lay lowest in PBEsol but that neither of the two could hold, and the hybrid hasn't tested any other charge. The valence-band top is the perfect cell's highest level, moved by r²SCAN's step from its k-point to the true top, and the gap of 1.6 eV is HSE06's by our DFT code. These values leave out spin–orbit coupling, which narrows the ground state's gap by 0.09 eV.", "As the Fermi level rises through the gap, the defect's charge goes from +1 to 0, then −1. (+1/0) lies 0.93 eV above the valence-band top and 0.65 eV below the conduction-band bottom. (0/−1) lies 1.42 eV above the valence-band top and 0.16 eV below the conduction-band bottom.", "Counting from the valence-band top, the study from r²SCAN+rVV10's energies, in the same gap, has (+1/0) at 0.96 eV; (0/−1) at 1.32 eV.", "At a charge of +1, it has 4 Te at 2.67 Å and 6 Au at 3.11 Å, where Nb had 4 Te at 2.73 Å and 6 Au at 3.10 Å. At a charge of 0, with one unpaired electron and 85% of the atoms' spin on one W, it has 4 Te at 2.68 Å and 6 Au at 3.06 to 3.14 Å, where Nb had 4 Te at 2.73 Å and 6 Au at 3.10 Å. At a charge of −1, with two unpaired electrons and 83% of the atoms' spin on one W, it has 4 Te at 2.70 Å and 6 Au at 3.05 to 3.26 Å, where Nb had 4 Te at 2.73 Å and 6 Au at 3.10 Å.", "In r²SCAN another spin lay about as low at a charge of −1. The hybrid may not have been run with that spin, so such a charge may be more stable than it seems here."], "on_the_method": {"known_error": "Twenty donors' levels were 0.13 eV from measured ones on average, but the eight deeper than 0.1 eV were 0.3 off and the worst 1.2."}}, "run_times": {"this_property": ["Our DFT code, r²SCAN single point, 2 runs (8 atoms): 8 s (54 k-points) and 11 s (256 k-points) on 4 vCPUs (AMD EPYC).", "Our DFT code, r²SCAN single point with band energies, 2 runs (8 atoms, 54 k-points): 11 s (bands at 14 k-points) and 13 s (bands at 19 k-points) on 4 vCPUs (AMD EPYC).", "Our DFT code, HSE06 single point with band energies (8 atoms, 54 k-points, bands at 4 k-points): 65 s on 16 vCPUs (AMD EPYC).", "Our DFT code, r²SCAN single point with band energies (8 atoms, 5×5×5 k-mesh, bands at 4 k-points): 12 s on 4 vCPUs (AMD EPYC).", "Our DFT code, r²SCAN DFPT Γ-point phonons, permittivity and Born charges with their ground state (8 atoms, 5×5×5 k-mesh, further k-points of its own for the field's response): 48 s on 16 vCPUs (AMD EPYC).", "pydefect, finite-size charge corrections, 18 runs: 1 to 3 s each on 4 vCPUs (AMD EPYC), summing to 41 s.", "Its runs, timed or not, include those on the perfect crystal, and the semilocal search for the defect's structures."]}}